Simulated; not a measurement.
{"formula": "Sr6AlIr2O12", "space_group": "C2/m", "property": "electric field gradients and quadrupole couplings", "method": {"name": "r²SCAN", "program": "dft", "known_error": "These runs use the DFT code's usual PAW data, as the ground state did."}, "notes": ["The gradients are for atoms at rest. Vzz is the tensor's principal value of largest size. A coupling is the size of eQVzz/h, for the isotope's tabulated quadrupole moment Q (Stone, IAEA, INDC(NDS)-0833, 2021). A site's number counts its element's sites in the structure's order.", "Spin–orbit coupling is left out, which can move the gradients at and beside Ir. In our tests it moved some heavy elements' by next to nothing, and Bi's in Bi₂Se₃ by over half.", "The gradients are those of the magnetic state, whose order, uneven filling of the orbitals or slight distortion can give a site a gradient or an asymmetry that the structure's symmetry forbids. Where it makes a site's atoms differ, the largest is given. An NQR line leaves out the hyperfine field of that order, which would split it.", "The gradient at Ir depends on how its open d shell is filled, which spin–orbit coupling, left out here, can change. In our tests on four salts of Fe with nearly degenerate d orbitals, the splittings were mostly 1.6 to 3 times too large.", "The remaining notes are on the crystal's structure and ground state.", "Without a U, r²SCAN can turn an insulating oxide or halide with moments into a metal.", "The magnetic orders were compared without spin–orbit coupling, which is strong on Ir, and can change which is lowest.", "r²SCAN can give a metal moments that are too large, or that the real one lacks, and can choose the wrong order."], "caution": "Some of these results are doubtful; see the notes after them.", "values": {"sites": {"Sr1": {"Vzz_1e21_V_per_m2": -4.13, "asymmetry": 0.03, "isotope": "87Sr", "quadrupole_coupling_size_MHz": 30.5, "highest_NQR_line_MHz": 5.08}, "Sr2": {"Vzz_1e21_V_per_m2": -3.69, "asymmetry": 0.03, "isotope": "87Sr", "quadrupole_coupling_size_MHz": 27.2, "highest_NQR_line_MHz": 4.53}, "Sr3": {"Vzz_1e21_V_per_m2": -2.15, "asymmetry": 0.92, "isotope": "87Sr", "quadrupole_coupling_size_MHz": 15.8, "highest_NQR_line_MHz": 2.45}, "Al": {"Vzz_1e21_V_per_m2": -1.88, "asymmetry": 0.03, "isotope": "27Al", "quadrupole_coupling_size_MHz": 6.67, "highest_NQR_line_MHz": 2.0}, "Ir": {"Vzz_1e21_V_per_m2": -1.59, "asymmetry": 0.88, "Vzz_axis": "towards a neighbouring O", "isotope": "191Ir", "quadrupole_coupling_size_MHz": 31.4, "highest_NQR_line_MHz": 17.6}, "O1": {"Vzz_1e21_V_per_m2": 10.8, "asymmetry": 0.26, "isotope": "17O", "quadrupole_coupling_size_MHz": 6.7, "highest_NQR_line_MHz": 1.98}, "O2": {"Vzz_1e21_V_per_m2": 1.64, "asymmetry": 0.01, "isotope": "17O", "quadrupole_coupling_size_MHz": 1.02, "highest_NQR_line_MHz": 0.305}, "O3": {"Vzz_1e21_V_per_m2": 8.72, "asymmetry": 0.0, "isotope": "17O", "quadrupole_coupling_size_MHz": 5.4, "highest_NQR_line_MHz": 1.62}, "O4": {"Vzz_1e21_V_per_m2": 8.99, "asymmetry": 0.0, "isotope": "17O", "quadrupole_coupling_size_MHz": 5.56, "highest_NQR_line_MHz": 1.67}, "O5": {"Vzz_1e21_V_per_m2": 10.4, "asymmetry": 0.02, "isotope": "17O", "quadrupole_coupling_size_MHz": 6.45, "highest_NQR_line_MHz": 1.94}}}, "structure": {"cell": {"a": 16.41, "b": 5.459, "c": 6.862, "beta": 113.42}, "sites": [["Sr", "4i", 0.1132, 0, 0.7031], ["Sr", "4i", 0.2107, 0, 0.2906], ["Sr", "4i", 0.4521, 0, 0.7124], ["Al", "2a", 0, 0, 0], ["Ir", "4i", 0.3342, 0, 1.0003], ["O", "4e", 0.25, 0.25, 0], ["O", "4i", 0.0512, 0, 0.309], ["O", "4i", 0.2813, 0, 0.6766], ["O", "4i", 0.3892, 0, 0.3226], ["O", "8j", 0.082, 0.2469, -0.0001]], "relaxed_in": "r²SCAN", "starting_structure": "a guess, made by putting other elements into another crystal's structure, and relaxing or resizing it with learned potentials"}, "ground_state": {"method": "r²SCAN", "program": "dft", "energy_above_hull_meV_per_atom": 0, "magnetic_order": "ferromagnetic", "kind_of_order_is_decided_in_this_method": false}, "notes_on_the_results": {"notes": ["At Ir, a coarser mesh of k-points changes the gradient by 9%.", "By Löwdin's projections in the DFT code, Ir's d orbitals hold 6.91 electrons, and dxy + dx²−y² − (dxz + dyz)/2 − dz² is −0.09, with z along the axis of Vzz. These counts move charge from anions to cations, so they compare only between sites with like neighbours, and to about 0.03 electron. A positive imbalance makes Vzz more positive, but uneven p orbitals, which aren't counted, often outweigh it.", "The gradient at Ir is less sure than the known error says.", "At Sr1, Sr2, Sr3, Al, O1, O2, O3, O4 and O5, a coarser mesh of k-points may change the gradient by up to a quarter, or by 0.04 × 10²¹ V/m² where it is small.", "Where the asymmetry is near 1, Vzz's sign and axis say little.", "The remaining notes are on the crystal's structure and ground state.", "The magnetic order is undecided, since the lowest states are too close to rank with confidence.", "We don't give the band gap with spin–orbit coupling, which is in doubt."]}, "run_times": {"this_property": ["r²SCAN single point with electric field gradients (21 atoms, 768 k-points, spin-polarised): 85 s on 16 vCPUs (Intel Xeon).", "r²SCAN single point with electric field gradients on a coarser k-mesh as a check (21 atoms, 320 k-points, spin-polarised): 51 s on 16 vCPUs (Intel Xeon).", "r²SCAN single point (21 atoms, 360 k-points, spin-polarised): 53 s on 16 vCPUs (AMD EPYC).", "Together these used 50 vCPU-minutes."]}}